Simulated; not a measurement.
{"formula": "ZrZn2Ga", "space_group": "P4/mmm", "property": "plasma frequency and Fermi velocity", "method": {"name": "r²SCAN", "program": "The DFT code and BoltzTraP2 26.3.1", "known_error": "In our tests on 28 metals, its plasma frequencies missed the measured ones by 13% in the median and were mostly too high, most of all in the magnets Fe and FeSn, at 1.7 and 2.6 times the measured."}, "notes": ["BoltzTraP2 interpolated the bands from 292 irreducible k-points. The sums over the Fermi surface are at 300 K, without spin–orbit coupling. The plasma frequency is Drude's, unscreened. All electrons are taken to have one mean free path λ, which isn't calculated. Correlations that make electrons heavier are left out."], "values": {"plasma_frequency_eV": 5.04, "rms_fermi_velocity_1e5_m_per_s": 7.43, "resistivity_times_mean_free_path_1e-16_ohm_m2": 15.4, "lowest_plasma_frequency_eV": 4.62, "highest_plasma_frequency_eV": 5.25, "resistivity_times_mean_free_path_along_best_axis_1e-16_ohm_m2": 14.2, "resistivity_times_mean_free_path_along_worst_axis_1e-16_ohm_m2": 18.6}, "structure": {"cell": {"a": 3.99, "c": 4.119}, "sites": [["Zr", "1a", 0, 0, 0], ["Zn", "2e", 0, 0.5, 0.5], ["Ga", "1c", 0.5, 0.5, 0]], "relaxed_in": "r²SCAN", "starting_structure": "a calculated one, made by putting other elements into a structure from the Materials Project or the Crystallography Open Database and relaxing it with the learned potential PET-OMat"}, "ground_state": {"method": "r²SCAN", "program": "dft", "energy_above_hull_meV_per_atom": 0, "magnetic_order": "none"}, "notes_on_the_results": {"notes": ["The plasma frequency is 5.25 eV in the ab plane and 4.62 along c, with a root mean square of 5.04. On their own k-mesh, these sums have 0.29 states per eV and atom at the Fermi level.", "The resistivity times λ is 14.2 × 10⁻¹⁶ Ω m² in the ab plane and 18.6 along c, with a harmonic mean of 15.4."]}, "run_times": {"this_property": ["r²SCAN single point with band energies, 3 runs (4 atoms, 686 k-points): from 10 s (bands at 115 k-points) to 14 s (bands at 292 k-points) on 4 vCPUs (AMD EPYC), summing to 35 s.", "BoltzTraP2, band interpolation and Boltzmann transport, 2 runs (4 atoms, 4 bands): 14 s (292 irreducible k-points) and 15 s (115 irreducible k-points) on 4 vCPUs (AMD EPYC).", "Together these used 4.3 vCPU-minutes."]}}